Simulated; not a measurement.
{"formula": "Sr3Pd2Pt2Ga4", "space_group": "P-3m1", "property": "orbital make-up of the electronic states", "method": {"name": "r²SCAN, with Löwdin's projections of the states", "program": "our DFT code", "known_error": "In our tests on 61 crystals, our DFT code and VASP agreed within 0.05 eV on a centre and 1 point on a share nine times in ten, but another choice of orbitals often changes a share by 10 to 60% of itself, and typically moves a centre by 0.1 eV, or by 0.3 for an early metal's d and 0.7 for a metal's p."}, "notes": ["Our DFT code projects the states on free atoms' orbitals, made orthogonal by Löwdin's method, and our own script averages over energy, so counts and shares are approximate.", "A shell's centre is the mean energy of the middle 80% of its filled states, over all its element's atoms, and its marks are the means around their 10% and 90% points. Its count includes its share of the bonds, so a formally empty shell has one too.", "Energies are from the Fermi level, and states are counted down to −12 eV, or −17 for Ga 4s and Ga 4p. A shell may have gaps between its marks, so its centre is a mean and needn't be a level. Weight in a distant band can pull a mark far out, and the centre too.", "Densities of states are of both spins, and are converged to about 5%, except beside narrow peaks and in dips. Those at the Fermi level are averaged over about 0.1 eV, so beside a steep edge they take in its tail.", "The rest of the states lies in shells that aren't named, such as most elements' outer s, or in no orbital, as between the atoms. Most metals' empty p shells aren't projected on, so their neighbours' counts and shares take in part of that weight.", "The empty d shell of Sr is projected on for the shares, and not for the counts.", "The d shell of Sr is wide enough to take in part of the neighbours' states, so its weight at the Fermi level can be too high.", "These states are calculated without spin–orbit coupling, which would split Pt 5d."], "values": {"filled_shells": {"Pd 4d": {"electrons_per_atom": 9.4, "centre_eV": -3.31, "lower_mark_eV": -4.4, "upper_mark_eV": -2.4}, "Pt 5d": {"electrons_per_atom": 9.2, "centre_eV": -3.32, "lower_mark_eV": -4.4, "upper_mark_eV": -2.4}, "Ga 4s": {"electrons_per_atom": 1.5, "centre_eV": -6.33, "lower_mark_eV": -8.0, "upper_mark_eV": -1.4}, "Ga 4p": {"electrons_per_atom": 2.2, "centre_eV": -2.73, "lower_mark_eV": -4.8, "upper_mark_eV": -0.3}}, "states_at_the_fermi_level_per_eV_per_atom": 0.51, "mean_states_per_eV_per_atom_in_ranges_from_the_fermi_level": {"−1.5 to 0 eV": 0.38, "−0.3 to 0 eV": 0.45, "0 to 0.3 eV": 0.56, "0 to 1.5 eV": 0.58}, "shares_at_the_fermi_level_percent": {"Ga 4p": 48, "Sr 4d": 22, "Pt 5d": 9, "Pd 4d": 6, "Ga 4s": 5, "the rest": 10}, "states_at_the_fermi_level_per_eV_per_atom_of_its_element": {"Sr 4d": 0.41, "Pd 4d": 0.18, "Pt 5d": 0.24, "Ga 4s": 0.065, "Ga 4p": 0.67}}, "structure": {"cell": {"a": 4.313, "c": 16.024}, "sites": [["Sr", "1a", 0, 0, 0], ["Sr", "2c", 0, 0, 0.2804], ["Pd", "2d", "1/3", "2/3", 0.4137], ["Pt", "2d", "1/3", "2/3", 0.8609], ["Ga", "2d", "1/3", "2/3", 0.1413], ["Ga", "2d", "1/3", "2/3", 0.5693]], "relaxed_in": "r²SCAN", "starting_structure": "a calculated one from the Alexandria database"}, "ground_state": {"method": "r²SCAN", "program": "our DFT code", "energy_above_hull_meV_per_atom": 118, "magnetic_order": "none"}, "notes_on_the_results": {"notes": ["Within 1.5 eV of the Fermi level the density of states, per eV and atom and averaged over about 0.1 eV, is highest (0.64) at +0.40 eV. Within 1.5 eV of the Fermi level it is lowest (0.26) at the lower end of that range."]}, "run_times": {"this_property": ["Our DFT code, r²SCAN single point with density of states, 2 runs (11 atoms, 300 k-points, 1,296-point k-mesh for the density of states): 21 s each on 16 vCPUs (AMD EPYC).", "Of these, the runs added for the analysis of the shells (methods run: r²SCAN) used 5.6 vCPU-minutes.", "Of these, the runs added for the analysis of the Fermi level (methods run: r²SCAN) used 5.6 vCPU-minutes.", "A calculation may also rest on runs that weren't added for it."]}}